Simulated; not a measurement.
{"formula": "SrLaCuTe2S", "space_group": "Cmcm", "property": "dielectric response", "method": {"name": "r²SCAN perturbation theory for the field, and r²SCAN+rVV10 finite displacements for the vibrations, at 0 K", "program": "dft", "known_error": "In our tests against measurements, in r²SCAN, electronic permittivities over 5, in transition metals' compounds, were typically 16% too high (12 crystals), and static ones under 20 in those compounds were 13% off (10, mostly measured at room temperature)."}, "notes": ["In our tests on crystals that have gaps under 1.5 eV and no Pb or Bi, the electronic permittivity was up to 40% off.", "Our six compounds of Cu had electronic permittivities 15 to 38% too high.", "The indices and the reflectance, at normal incidence, hold well below the gap and above the vibrations, and the polarisability is by Clausius and Mossotti's relation. A single permittivity is a mean over directions, and the single index and the reflectance follow from the mean electronic permittivity. The principal indices are listed lowest first, and the birefringence is their spread.", "Tensors have x along a and y in the plane of a and b, and a Born tensor is that of the atom at its site's listed position, with a row for each direction of the field.", "The listed frequencies are harmonic, at Γ and transverse, with each degenerate set given once. Stability away from Γ wasn't calculated.", "The values leave out spin–orbit coupling.", "The remaining notes are on the crystal's structure and ground state.", "r²SCAN+rVV10 puts Cu's and Ag's filled d levels too high, so such a compound's gap is typically 0.6 to 1.1 eV too narrow, and can close.", "With spin–orbit coupling a gap in r²SCAN+rVV10 is usually too narrow, so it needn't be nearer the real one than the gap without."], "caution": "Some of these results are doubtful; see the notes after them.", "structure": {"cell": {"a": 4.302, "b": 14.271, "c": 10.925}, "sites": [["Sr", "4c", 0, 0.2812, 0.25], ["La", "4a", 0, 0, 0], ["Cu", "4c", 0, 0.5253, 0.25], ["Te", "8f", 0, 0.3481, 0.5747], ["S", "4c", 0, 0.9353, 0.25]], "relaxed_in": "r²SCAN+rVV10", "starting_structure": "a calculated one from the Open Quantum Materials Database"}, "values": {"static_permittivity": 16.8, "electronic_permittivity": 7.86, "ionic_permittivity": 8.96, "refractive_index": 2.8, "principal_refractive_indices": [2.775, 2.804, 2.83], "birefringence": 0.055, "reflectance_below_the_gap": 0.225, "electronic_polarisability_Å3_per_formula_unit": 27.8, "static_permittivity_tensor": [[20.7, 0, 0], [0, 14.0, 0], [0, 0, 15.8]], "electronic_permittivity_tensor": [[8.01, 0, 0], [0, 7.7, 0], [0, 0, 7.86]], "born_charges_e": [{"site": "Sr", "mean": 2.79, "tensor": [[2.44, 0, 0], [0, 3.27, 0], [0, 0, 2.67]]}, {"site": "La", "mean": 3.87, "tensor": [[4.33, 0, 0], [0, 2.9, 0.9], [0, 0.58, 4.38]]}, {"site": "Cu", "mean": 0.52, "tensor": [[0.7, 0, 0], [0, 0.53, 0], [0, 0, 0.33]]}, {"site": "Te", "mean": -2.26, "tensor": [[-2.54, 0, 0], [0, -2.27, 0.3], [0, 0.63, -1.96]]}, {"site": "S", "mean": -2.67, "tensor": [[-2.4, 0, 0], [0, -2.15, 0], [0, 0, -3.45]]}], "infrared_active_frequencies_cm-1": [25, 55, 79, 85, 90, 93, 106, 121, 125, 132, 155, 157, 158, 164, 204, 239], "permittivity_that_each_adds": [1.92, 0.01, 0.34, 0.72, 0.59, 0.03, 0.66, 0.2, 1.05, 0.4, 0.13, 0.15, 1.22, 0.43, 0.33, 0.77], "other_optical_frequencies_cm-1": [26, 51, 72, 74, 74, 86, 96, 99, 111, 121, 121, 129, 151, 152, 154, 203, 281], "highest_polar_longitudinal_frequency_cm-1": 277}, "ground_state": {"method": "r²SCAN+rVV10", "program": "dft", "energy_above_hull_meV_per_atom": 84, "magnetic_order": "none"}, "notes_on_the_results": {"notes": ["The least direct gap is only 1.40 eV in r²SCAN+rVV10, whose gaps are usually too narrow, so the electronic permittivity and the figures that grow with it may be too large. In our tests r²SCAN's ε∞ was 7% above measurement in GaAs, but 29% in Cu₂O, whose band edge has d states.", "Of the 8.96 that the ions add to the mean permittivity, 1.92 comes from the vibration at 25 cm⁻¹ (kinetic energy 89% Cu), 1.22 from that at 158 cm⁻¹ (85% S) and 1.05 from that at 125 cm⁻¹ (47% Te and 45% La). The polar vibrations' mean frequency, weighted by what each adds and taken over inverse squares, is 50 cm⁻¹.", "The lowest optical vibration's kinetic energy is 89% Cu, and the highest one's 98% S.", "The structure's symmetry forbids piezoelectricity."]}, "run_times": {"this_property": ["r²SCAN+rVV10 finite-difference Γ-point phonons with their ground state, 2 runs (12 atoms): 2.8 min (80 k-points) and 12 min (288 k-points) on 16 vCPUs (Intel Xeon).", "r²SCAN DFPT permittivity and Born charges with their ground state (12 atoms, 80 k-points, further k-points of its own for the field's response): 72 s on 16 vCPUs (AMD EPYC).", "Together these used 4.3 vCPU-hours."]}}